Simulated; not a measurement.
{"formula": "KGe3TaO9", "space_group": "P-6c2", "property": "piezoelectric response", "method": {"name": "r²SCAN, from the Berry phases and stresses of strained cells, the Born charges and the vibrations at Γ, at 0 K", "program": "dft", "known_error": "In our tests of r²SCAN on three crystals like wurtzite, d₃₃ was 2 to 20% from the measured one, and a soft crystal's coefficients, or those whose electrons' and atoms' parts largely cancel, can be much further off."}, "notes": ["The coefficients are the independent ones of one domain, in Voigt's notation, with x along a and y in the plane of a and b. e is for a held strain, and d for a free crystal. Both change sign in the inverted crystal.", "The values leave out spin–orbit coupling.", "The remaining notes are on the crystal's structure and ground state.", "In a wide-gap oxide of Ti, V, Nb, Ta, Mo or W, the gap in r²SCAN is typically 0 to 15% below the measured edge of absorption, by our tests."], "caution": "Some of these results are doubtful; see the notes after them.", "values": {"largest_longitudinal_e_C_per_m2": 0.06, "largest_longitudinal_d_pC_per_N": 0.7, "largest_shear_d_pC_per_N": 1.4, "size_of_hydrostatic_d_pC_per_N": 0.0, "largest_longitudinal_g_mV_m_per_N": 9.0, "largest_thickness_coupling_k2_percent": 0.0, "largest_shear_thickness_coupling_k2_percent": 0.1, "largest_clamped_film_e31f_C_per_m2": 0.08, "largest_harvesting_figure_GPa": 0.07, "e_C_per_m2": {"e22": -0.06}, "d_pC_per_N": {"d22": -0.7}, "elastic_constants_GPa": {"C11": 112, "C12": 21.1, "C13": 55.2, "C33": 178, "C44": 30.8}}, "structure": {"cell": {"a": 6.99, "c": 10.215}, "sites": [["K", "2a", 0, 0, 0], ["Ge", "6k", 0.4485, 0.0429, 0.25], ["Ta", "2c", "1/3", "2/3", 0], ["O", "6k", 0.4013, 0.2676, 0.25], ["O", "12l", 0.1066, 0.429, 0.1099]], "relaxed_in": "r²SCAN", "starting_structure": "a measured one from the Crystallography Open Database"}, "ground_state": {"method": "r²SCAN", "program": "dft", "energy_above_hull_meV_per_atom": 12, "magnetic_order": "none"}, "notes_on_the_results": {"notes": ["The longitudinal e is largest in size along the lattice's [1 −1 0], at −0.06 C/m². Of that, +0.12 comes from the electrons with the atoms held, and −0.18 from the atoms' shifts, to which the vibration at 782 cm⁻¹ (89% O and 11% Ge, by kinetic energy) gives −0.22.", "A plate's most nearly longitudinal thickness vibration has a coupling k² of under 0.1%, however the plate is cut. A shear thickness vibration's k² is up to 0.1%, with the normal along a. Its motion is along (x, y, z) = (0.00, 1.00, 0.00), with an e of 0.06 C/m² in size and a stiffness at zero field of 45.3 GPa. The static permittivity along that normal is 8.7.", "In a film that its substrate holds in the plane, the transverse coefficient e₃₁,f, which is the charge on its faces for a stretch in the plane, is up to 0.08 C/m² in size, with the film's normal along the lattice's [1 −1 0]. With that normal, e₃₁,f is +0.08 C/m² for a stretch along (x, y, z) = (0.50, 0.87, 0.00), against +0.03 for one across that. Of the +0.08, −0.15 comes from the electrons with the atoms held, and +0.23 from the atoms' shifts, to which the vibration at 782 cm⁻¹ (89% O and 11% Ge, by kinetic energy) gives +0.26. The harvesting figure e₃₁,f²/ε is up to 0.07 GPa, with the normal along the lattice's [1 −1 0], where the film's relative permittivity is 8.7.", "In size, the largest longitudinal d is 0.7 pC/N, along the lattice's [1 −1 0]. The largest voltage coefficient g of a plate with electrodes on its faces, which is d over the free crystal's permittivity, both along its normal, is 9.0 mV m/N, along the lattice's [1 −1 0]. The largest shear coefficient of any cut is 1.4 pC/N in size, with the field along a, and the shear in a plane that contains the field. The crystal isn't polar, so an equal pressure on all sides gives no polarisation.", "No total e here reaches 0.1 C/m², and two programs' values can differ by 0.02 C/m², so e and the figures that follow from it are rough."]}, "run_times": {"this_property": ["r²SCAN DFPT Γ-point phonons, permittivity and Born charges with their ground state (28 atoms, 48 k-points, further k-points of its own for the field's response): 1.8 min on 16 vCPUs (AMD EPYC).", "r²SCAN single point with Berry-phase polarisation, 3 runs (28 atoms, 48 k-points): 15 to 29 s each on 4 vCPUs (AMD EPYC), summing to 60 s.", "r²SCAN single point with Berry-phase polarisation, 2 runs (28 atoms, 48 k-points): 13 to 14 s each on 16 vCPUs (AMD EPYC).", "Together these used 40 vCPU-minutes."]}}